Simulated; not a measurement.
{"formula": "Li2GeO3", "space_group": "Cmc2_1", "property": "the optical frequencies, with the atoms that move in each", "method": {"name": "lattice dynamics at Γ, starting from the crystal as relaxed in PBEsol", "program": "our DFT code", "run_in": "PBEsol", "as_run": ["Our DFT code calculated the vibrations at Γ by perturbation theory in PBEsol, for the relaxed crystal."], "in_general": "The harmonic frequencies at the zone centre of the primitive cell are calculated in the ground state's own method and magnetic order, for a metal or an insulator. They leave out the longitudinal shift, anharmonicity and the rest of the zone, so they can't show that a crystal is stable. Against 15 or more crystals' measurements, r²SCAN's and HSE06's highest frequency was typically 2 or 3% off, more if soft. Our DFT code gives the force constants, or VASP the forces on displaced atoms, from which our own scripts take them. The scripts impose the crystal's symmetry and the acoustic sum rule, and find the modes."}, "notes": ["Our DFT code calculated the vibrations at Γ by perturbation theory in PBEsol, for the relaxed crystal."], "values": {"lowest_optical_vibration_at_Γ_in_cm⁻¹": 150, "highest_vibration_at_Γ_without_the_longitudinal_shift_in_cm⁻¹": 785}, "structure": {"cell": {"a": 9.609, "b": 5.463, "c": 4.854}, "sites": [["Li", "8b", 0.1753, 0.158, 0], ["Ge", "4a", 0, 0.3208, 0.4909], ["O", "4a", 0, 0.3636, 0.8645], ["O", "8b", 0.1537, 0.1812, 0.3977]], "relaxed_in": "PBEsol", "starting_structure": "a measured one from the Crystallography Open Database"}, "notes_on_the_results": {"notes": ["Optical vibrations at Γ in cm⁻¹, each with the element that has the largest share of its kinetic energy: 150 (62% Ge), 165 (53% Ge), 236 (89% O), 244 (72% Ge), 246 (87% O), 257 (40% O), 275 (55% O), 283 (63% O), 292 (78% O), 311 (61% O), 336 (71% Li), 357 (79% Li), 360 (67% Li), 363 (51% Li), 380 (70% O), 380 (63% O), 388 (69% O), 425 (76% Li), 440 (77% Li), 447 (84% Li), 477 (74% O), 481 (80% Li), 487 (91% Li), 488 (75% Li), 488 (92% Li), 489 (74% Li), 544 (80% O), 649 (94% O), 690 (89% O), 767 (97% O), 785 (91% O), 785 (79% O), 785 (79% O). In a polar crystal these are the transverse frequencies.", "Each element's frequency in cm⁻¹, if one of its atoms moved in every primitive cell, all in step, with the other atoms held, as a root mean square over sites and directions: Li 411, Ge 350 and O 496. The root mean square of all the frequencies at Γ, with the three acoustic ones as zero, is 447 cm⁻¹."]}, "run_times": {"this_calculation": ["Our DFT code, PBEsol DFPT Γ-point phonons with their ground state (12 atoms, 96 k-points): 31 s on 16 vCPUs (Intel Xeon)."]}}